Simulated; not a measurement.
{"formula": "Ti3Ni4As4", "space_group": "I-42m", "property": "elastic stiffness", "method": {"name": "r²SCAN, from the stresses under strains of about 1% with the atoms relaxed, at 0 K", "program": "dft", "known_error": "In our tests of r²SCAN on semiconductors and insulators without moments, the bulk modulus was typically 6% from the measured one (167 crystals), and the shear modulus 4%, mostly too high (57)."}, "notes": ["The constants are the independent ones, in Voigt's notation, with x along a and y in the plane of a and b.", "The first three moduli are a polycrystal's, as Hill's means of Reuss's and Voigt's bounds, and they give the sound speeds and the Debye temperature. The hydrostatic bulk modulus is a single crystal's, in the limit of zero pressure. The minimum conductivity is Cahill's estimate of what vibrations alone would carry in the same solid fully disordered, at high temperature, and isn't the crystal's.", "An elastically stable crystal can still have unstable vibrations."], "structure": {"cell": {"a": 5.578, "c": 11.033}, "sites": [["Ti", "2a", 0, 0, 0], ["Ti", "4d", 0, 0.5, 0.25], ["Ni", "8i", 0.2447, 0.2447, 0.1273], ["As", "4c", 0, 0.5, 0], ["As", "4e", 0, 0, 0.2568]], "relaxed_in": "r²SCAN", "starting_structure": "a calculated one from the Open Quantum Materials Database"}, "values": {"bulk_modulus_GPa": 144, "shear_modulus_GPa": 74.1, "young_modulus_GPa": 190, "poisson_ratio": 0.28, "elastically_stable": true, "elastic_constants_GPa": {"C11": 225, "C12": 104, "C13": 102, "C33": 225, "C44": 82.1, "C66": 88.4}, "density_g_per_cm3": 6.56, "hydrostatic_bulk_modulus_GPa": 144, "bulk_modulus_bounds_GPa": [144, 144], "shear_modulus_bounds_GPa": [73.2, 75.0], "universal_anisotropy_index": 0.12, "bulk_over_shear_modulus": 1.94, "young_moduli_along_x_y_z_GPa": [160, 160, 162], "linear_compressibilities_along_x_y_z_per_TPa": [2.31, 2.31, 2.35], "longitudinal_sound_speed_km_per_s": 6.08, "transverse_sound_speed_km_per_s": 3.36, "mean_sound_speed_km_per_s": 3.75, "debye_temperature_K": 446, "minimum_lattice_thermal_conductivity_W_per_m_K": 1.1}, "ground_state": {"method": "r²SCAN", "program": "dft", "energy_above_hull_meV_per_atom": 0, "magnetic_order": "none"}, "notes_on_the_results": {"notes": ["The remaining notes are on the crystal's structure and ground state.", "At its size, the gap in r²SCAN is typically 20 to 40% too narrow, by our tests, and can be under half the real one."]}, "run_times": {"this_property": ["r²SCAN relaxation in a fixed cell for the elastic constants, 5 runs (11 atoms, 288 k-points): from 6 s (1 step) to 51 s (3 steps) on 16 vCPUs, summing to 2.2 min."]}}